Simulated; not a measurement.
{"formula": "CuSeO3", "space_group": "P2_1/m", "property": "altermagnetism and spin splitting", "method": {"name": "r²SCAN+U+rVV10 (U = 3 eV on Cu)", "program": "dft", "known_error": "Its classing of a given order agreed with a second analysis for all 137 antiferromagnets in our tests, so it is as sure as the calculated order and structure."}, "notes": ["The remaining notes are on the crystal's structure and ground state.", "In our tests on ten oxides and oxychlorides of divalent Cu, the gap in r²SCAN with a U missed measured ones by 0.4 eV on average, and was from 1.0 too narrow to 0.4 too wide.", "r²SCAN+U+rVV10 can choose the wrong magnetic order, or give one to a crystal that really has none."], "values": {"is_altermagnet": false, "largest_spin_moment_within_a_sphere_μB": 0.67, "best_other_order_less_best_altermagnet_meV_per_magnetic_atom": -14}, "measured": ["Measured on CuSeO3 (P21/c): ordered moment 0.73 μB (for Cu, the larger of two copper sites' moments, at 1.5 K, by neutron diffraction, on a powder and a single crystal).", "Measured on SeCuO3 (monoclinic, P21/c): ordered moment 0.46 μB (for Cu, 1.5 K, neutron diffraction)."], "structure": {"cell": {"a": 3.591, "b": 6.045, "c": 6.432, "beta": 101.04}, "sites": [["Cu", "2a", 0, 0, 0], ["Se", "2e", 0.4099, 0.25, 0.6779], ["O", "2e", 0.3184, 0.25, 0.9431], ["O", "4f", 0.2964, 0.5275, 0.2827]], "relaxed_in": "r²SCAN+U+rVV10 (U = 3 eV on Cu)", "starting_structure": "a calculated one from the Alexandria database"}, "ground_state": {"method": "r²SCAN+U+rVV10", "program": "dft", "energy_above_hull_meV_per_atom": 40, "magnetic_order": "antiferromagnetic"}, "notes_on_the_results": {"notes": ["In the calculated order, spins are parallel out to 6.04 Å, and opposed in all of the Cu–Cu pairs at 6.43 Å and in all at 6.74 Å. The real crystal's pattern can be another.", "It isn't an altermagnet, since a translation takes one spin's atoms to the other's, which makes the two spins' bands the same at every k-point. Of the orders that were searched, the best altermagnet lies 14 meV per Cu higher. That compares the best order of each sort on the structure and k-points of the search's rougher runs, and so leaves out what each gains by relaxing.", "The remaining notes are on the crystal's structure and ground state.", "The crystal lies 40 meV per atom above another structure of this formula, one from the Materials Project in space group Pbca."]}}